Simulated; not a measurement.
{"formula": "La2Pt7Al12", "space_group": "P-6", "property": "plasma frequency and Fermi velocity", "method": {"name": "r²SCAN", "program": "The DFT code and BoltzTraP2 26.3.1", "known_error": "In our tests on 28 metals, its plasma frequencies missed the measured ones by 13% in the median and were mostly too high, most of all in the magnets Fe and FeSn, at 1.7 and 2.6 times the measured."}, "notes": ["BoltzTraP2 interpolated the bands from 464 irreducible k-points. The sums over the Fermi surface are at 300 K, without spin–orbit coupling. The plasma frequency is Drude's, unscreened. All electrons are taken to have one mean free path λ, which isn't calculated. Correlations that make electrons heavier are left out."], "structure": {"cell": {"a": 9.963, "c": 4.207}, "sites": [["La", "1a", 0, 0, 0], ["La", "1d", "1/3", "2/3", 0.5], ["Pt", "1e", "2/3", "1/3", 0], ["Pt", "3j", 0.0293, 0.4477, 0], ["Pt", "3k", 0.2499, 0.2381, 0.5], ["Al", "3j", 0.1377, 0.7506, 0], ["Al", "3j", 0.3786, 0.2036, 0], ["Al", "3k", 0.0208, 0.2811, 0.5], ["Al", "3k", 0.5406, 0.4182, 0.5]], "relaxed_in": "r²SCAN", "starting_structure": "a calculated one from the Alexandria database"}, "values": {"plasma_frequency_eV": 3.34, "rms_fermi_velocity_1e5_m_per_s": 5.53, "resistivity_times_mean_free_path_1e-16_ohm_m2": 25.6, "lowest_plasma_frequency_eV": 2.02, "highest_plasma_frequency_eV": 5.03, "resistivity_times_mean_free_path_along_best_axis_1e-16_ohm_m2": 12.0, "resistivity_times_mean_free_path_along_worst_axis_1e-16_ohm_m2": 58.9}, "ground_state": {"method": "r²SCAN", "program": "dft", "energy_above_hull_meV_per_atom": 24, "magnetic_order": "none"}, "notes_on_the_results": {"notes": ["The plasma frequency is 2.02 eV in the ab plane and 5.03 along c, with a root mean square of 3.34. On their own k-mesh, these sums have 0.24 states per eV and atom at the Fermi level.", "The resistivity times λ is 58.9 × 10⁻¹⁶ Ω m² in the ab plane and 12.0 along c, with a harmonic mean of 25.6."]}, "run_times": {"this_property": ["r²SCAN single point with band energies, 7 runs (21 atoms, 160 k-points): from 13 s (bands at 30 k-points) to 57 s (bands at 320 k-points) on 16 vCPUs (AMD EPYC), summing to 4.5 min.", "BoltzTraP2, band interpolation and Boltzmann transport, 4 runs (21 atoms, 11 bands): from 3 s (30 irreducible k-points) to 7 s (464 irreducible k-points) on 4 vCPUs (AMD EPYC), summing to 17 s.", "Together these used 73 vCPU-minutes."]}}